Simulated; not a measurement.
{"formula": "CaPd4Sn6", "space_group": "I-42m", "property": "electric field gradients and quadrupole couplings", "method": {"name": "r²SCAN", "program": "our DFT code", "known_error": "In our tests on 74 crystals, 83 quadrupole couplings of various elements lay typically 10% from the measured ones, and within 25% four times in five, though small ones can be far off."}, "notes": ["The gradients are for atoms at rest. Vzz is the tensor's principal value of largest size. A coupling is the size of eQVzz/h, for the isotope's tabulated quadrupole moment Q (Stone, IAEA, INDC(NDS)-0833, 2021). A site's number counts its element's sites in the structure's order.", "Spin–orbit coupling is left out, which can move the gradients at and beside Sn. In our tests it moved some heavy elements' by next to nothing, and Bi's in Bi₂Se₃ by over half.", "The gradient at Pd is what is left of large parts that cancel. In our repeats of gradients over 0.3 × 10²¹ V/m² that passed our other checks, our DFT code's and VASP's sizes differed by over a quarter at 3 of 36 sites of Pd and 12 of 55 of Pt."], "caution": "Some of these results are doubtful; see the notes after them.", "values": {"sites": {"Ca": {"Vzz_1e21_V_per_m2": 1.57, "asymmetry": 0.0, "Vzz_axis": "along c", "isotope": "43Ca", "quadrupole_coupling_size_MHz": 1.54, "highest_NQR_line_MHz": 0.331}, "Pd": {"Vzz_1e21_V_per_m2": 1.75, "asymmetry": 0.44, "isotope": "105Pd", "quadrupole_coupling_size_MHz": 27.9, "highest_NQR_line_MHz": 8.08}, "Sn1": {"Vzz_1e21_V_per_m2": 19.4, "asymmetry": 0.07}, "Sn2": {"Vzz_1e21_V_per_m2": -16.1, "asymmetry": 0.53}}}, "structure": {"cell": {"a": 7.104, "c": 9.857}, "sites": [["Ca", "2a", 0, 0, 0], ["Pd", "8i", 0.1916, 0.1916, 0.4258], ["Sn", "4c", 0, 0.5, 0], ["Sn", "8i", 0.1605, 0.1605, 0.7041]], "relaxed_in": "r²SCAN", "starting_structure": "a calculated one from the Alexandria database"}, "ground_state": {"method": "r²SCAN", "program": "our DFT code", "energy_above_hull_meV_per_atom": 85, "magnetic_order": "none"}, "notes_on_the_results": {"notes": ["At Pd, Sn1 and Sn2, a coarser mesh of k-points may change the gradient by up to a quarter, or by 0.04 × 10²¹ V/m² where it is small."]}, "run_times": {"this_property": ["Our DFT code, r²SCAN single point with electric field gradients (11 atoms, 9×9×9 k-mesh): 17 s on 16 vCPUs (AMD EPYC).", "Our DFT code, r²SCAN single point with electric field gradients (11 atoms, 7×7×7 k-mesh): 33 s on 4 vCPUs (Intel Xeon).", "Together these used 6.7 vCPU-minutes."]}}